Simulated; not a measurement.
{"formula": "Ag2AuGaF6", "space_group": "C2/m", "property": "spin–orbit splittings at the band edges", "method": {"name": "r²SCAN with spin–orbit coupling", "program": "dft", "known_error": "In our tests on 11 semiconductors with no atom heavier than tellurium, r²SCAN's split-off energies were typically 5% under the measured ones (in Carrier and Wei, arXiv:cond-mat/0403409), while its gaps are usually too narrow, and its spin splittings have had only one test against measurement (Sakano et al., arXiv:1205.3005)."}, "notes": ["The bands, and so the gap, were made self-consistent with spin–orbit coupling, with no atom moved.", "The crystal has an inversion, which with time reversal keeps every level twofold, so no band's spins are split.", "Coordinates of k are in the reciprocal axes of the conventional cell.", "The remaining notes are on the crystal's structure and ground state.", "r²SCAN puts Cu's and Ag's filled d levels too high, so such a compound's gap is typically 1 to 2 eV too narrow, and can close."], "structure": {"cell": {"a": 6.992, "b": 8.442, "c": 5.07, "beta": 110.9}, "sites": [["Ag", "4g", 0, 0.1729, 0], ["Au", "2c", 0, 0, 0.5], ["Ga", "2d", 0, 0.5, 0.5], ["F", "4i", 0.3069, 0, 0.6992], ["F", "8j", 0.1534, 0.3425, 0.7432]], "relaxed_in": "r²SCAN", "starting_structure": "a calculated one from the Alexandria database"}, "values": {"r²SCAN_gap_without_the_coupling_eV": 1.64, "r²SCAN_gap_with_the_coupling_eV": 1.62, "valence_top_at": "near k = (0.22, 0, 0.17)", "conduction_bottom_at": "Γ", "valence_spin_splitting_meV": 0, "valence_spin_splitting_coefficient_α_eV_Å": 0, "conduction_spin_splitting_meV": 0, "conduction_spin_splitting_coefficient_α_eV_Å": 0}, "ground_state": {"method": "r²SCAN", "program": "dft", "energy_above_hull_meV_per_atom": 42, "magnetic_order": "none"}, "notes_on_the_results": {"notes": ["Without the coupling, neither edge is a threefold level that lies clear of the other bands, so no split-off energy is given."]}, "run_times": {"this_property": ["r²SCAN+SOC single point with band energies (10 atoms, 80 k-points, with a search for the band edges over many further k-points): 11 s on 16 vCPUs (AMD EPYC)."]}}